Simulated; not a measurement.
{"formula": "Bi2TeO6", "space_group": "Cmce", "property": "electronic permittivity and Born charges", "method": {"name": "HSE06 perturbation theory, with the ions held, on the structure from r²SCAN", "program": "dft", "known_error": "In our tests of HSE06 on 19 crystals without moments, the electronic permittivity was typically 2% from the measured one, and at worst 35% too low."}, "notes": ["The indices and the reflectance, at normal incidence, hold well below the gap and above the vibrations, and the polarisability is by Clausius and Mossotti's relation. A single permittivity is a mean over directions, and the single index and the reflectance follow from the mean electronic permittivity. The principal indices are listed lowest first, and the birefringence is their spread.", "Tensors have x along a and y in the plane of a and b, and a Born tensor is that of the atom at its site's listed position, with a row for each direction of the field. An element's sites are numbered in the structure's order.", "The values leave out spin–orbit coupling.", "The remaining notes are on the crystal's structure and ground state.", "A real form can lie above another if it is made at high pressure or temperature. DFT can also misrank two forms, as r²SCAN puts rutile above anatase, and hcp Co above bcc."], "caution": "Some of these results are doubtful; see the notes after them.", "values": {"electronic_permittivity": 5.13, "refractive_index": 2.27, "principal_refractive_indices": [2.214, 2.265, 2.316], "birefringence": 0.102, "reflectance_below_the_gap": 0.15, "electronic_polarisability_Å3_per_formula_unit": 16.7, "electronic_permittivity_tensor": [[5.13, 0, 0], [0, 4.9, 0], [0, 0, 5.37]], "born_charges_e": [{"site": "Bi", "mean": 4.64, "tensor": [[4.74, 0, 0], [0, 4.07, 0.7], [0, 0.5, 5.11]]}, {"site": "Te", "mean": 6.15, "tensor": [[6.39, 0, 0], [0, 5.55, -0.2], [0, -0.38, 6.51]]}, {"site": "O1", "mean": -2.82, "tensor": [[-3.02, 0, 0.16], [0, -2.36, 0], [-0.18, 0, -3.08]]}, {"site": "O2", "mean": -2.5, "tensor": [[-2.79, 0, 1.33], [0, -1.86, 0], [1.32, 0, -2.85]]}, {"site": "O3", "mean": -2.4, "tensor": [[-2.13, 0, 0], [0, -2.62, -0.77], [0, -0.68, -2.44]]}]}, "structure": {"cell": {"a": 5.387, "b": 16.665, "c": 5.386}, "sites": [["Bi", "8f", 0, 0.1729, 0.4869], ["Te", "4a", 0, 0, 0], ["O", "8e", 0.25, 0.2483, 0.25], ["O", "8e", 0.25, 0.4721, 0.25], ["O", "8f", 0, 0.1094, 0.0778]], "relaxed_in": "r²SCAN", "starting_structure": "a calculated one from the Materials Project"}, "ground_state": {"method": "r²SCAN", "program": "dft", "energy_above_hull_meV_per_atom": 8, "magnetic_order": "none"}, "notes_on_the_results": {"notes": ["The field's k-mesh was a little too coarse. So the response is corrected by two thirds of the change that r²SCAN shows from that mesh to a converged one, since HSE06's electronic permittivity changed by about that share in our tests. Uncorrected, its mean is 5.09.", "The structure's stability wasn't tested in HSE06. In r²SCAN a vibration at Γ is imaginary, at 112i cm⁻¹.", "The remaining notes are on the crystal's structure and ground state.", "The crystal lies 8 meV per atom above another structure of this formula, one from our own calculations in space group P2_1/c.", "Without spin–orbit coupling, a wide gap in r²SCAN of an oxide of Bi is typically within about 10% of the measured edge of absorption."]}, "run_times": {"this_property": ["HSE06 single point (18 atoms, 24 k-points): 93 s on 16 vCPUs (Intel Xeon).", "HSE06 DFPT permittivity and Born charges with their ground state (18 atoms, 24 k-points): 13 min on 16 vCPUs (Intel Xeon).", "r²SCAN DFPT permittivity and Born charges with their ground state, 2 runs (18 atoms): 64 s (24 k-points) and 3.0 min (75 k-points, 144-point k-mesh for the field's response in a reduced basis) on 16 vCPUs (Intel Xeon).", "Together these used 5.0 vCPU-hours."]}}